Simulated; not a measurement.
{"guest": "Br", "face": "γ-TiAl(110)", "about": "Br in place of Al, from the face inwards. That bears on whether it gathers at the face of a growing film of TiAl, or is buried in it. The face was cut from the crystal with a = 2.81, c = 4.06 Å, with Al outermost. Its indices are those of the usual four-atom cell, whose a is √2 times that one. In r²SCAN+rVV10 a thinner clean slab has a lower magnetic state, which isn't used.", "method": "Plane-wave PAW DFT in VASP 6.6.1, with its usual datasets at 450 eV. rev-vdW-DF2 made the structures, from the proposals of the learned potential PET-MAD. RPBE, BEEF-vdW and r²SCAN+rVV10 are single points on those, with all lengths scaled to each one's own lattice. The face is an ideal one, in a small cell with no other defect, and energies are electronic unless they say otherwise. The slab is Al30Ti24, 11.2 Å thick with its lowest 18 atoms held, in a cell of 0.68 nm² by 24.7 Å. Its k-mesh is 3×3 for structures and 4×4 shifted for energies, which are extrapolated from a Gaussian smearing of 0.2 eV, and have a dipole correction. The slab's runs have no spin, and each state was tested for a magnet from one start in rev-vdW-DF2. Against rev-vdW-DF2's, lengths are +1.2% in RPBE, +0.4% in BEEF-vdW, +0.0% in r²SCAN+rVV10. The guest is counted from HBr less ½ H2, in the gas, and the atom that it replaces from solid Al, which needn't be in equilibrium with this compound.", "search": "One Al atom was replaced in each of 3 of its planes. At each site, PET-MAD relaxed 32 starts up to 1.5 Å off the site, and DFT the lowest one or two that stayed within 2.4 Å of it and left the other atoms on theirs. Any structure in which whole planes of the film had slid was set aside, even if lower, since these values are for the unfaulted film. The guest may be lower between the atoms, on top of the face, or where a neighbour has filled the site, none of which is sought here, and nor is any barrier.", "known_errors": ["Our check against measurements, mostly quoted ones, had only lone atoms in pure metals, with no halogen and only two on a lattice site. It added the interstitials' zero-point energies. For the deepest H's energy against the enthalpy of solution in the bulk, in 14 cases (H), rev-vdW-DF2 was off by a mean 0.11 eV (24% of their mean size), and by 21% in the changes between them, which met our mark. The first figure is 42% in RPBE, 52% in BEEF-vdW and 23% in r²SCAN+rVV10. For the face's state against the deepest, beside the enthalpy of segregation, in 15 cases (C, S, Si and H), rev-vdW-DF2 was off by a mean 0.29 eV (23% of their mean size), and by 56% in the changes between them, which missed our mark. The first figure is 25% in RPBE, 25% in BEEF-vdW and 30% in r²SCAN+rVV10. Those on a lattice site were off by 0.70 eV (50%) and 0.75 eV (79%), against measurements that we had marked beforehand as weak.", "In random samples, the differences between a case's states and tops moved by a mean 0.01 eV (1% of their mean size) and at most 0.10 eV, in 174 cases, with two more k-points each way in rev-vdW-DF2. Lone atoms' formation energies then moved by a mean 0.01 eV (1% of their mean size) and at most 0.14 eV, in 171 cases. The Bader charges' grid wasn't tested.", "Our DFT code, a second code with its own datasets, differed on the energies between states and tops by a mean 0.02 eV (1% of their mean size) and at most 0.14 eV, in 122 cases, and in r²SCAN+rVV10 by a mean 0.02 eV (1% of their mean size) and at most 0.15 eV, in 122 cases. It didn't repeat the formation energies.", "On lattice sites, a larger slab moved those differences in rev-vdW-DF2 by a mean 0.11 eV (13% of their mean size) and at most 0.53 eV, in 18 cases, and the formation energies by a mean 0.09 eV (5% of their mean size) and at most 0.59 eV, in 20 cases.", "Between the atoms, a larger slab moved those differences in rev-vdW-DF2 by a mean 0.08 eV (4% of their mean size) and at most 0.37 eV, in 9 cases, and the formation energies by a mean 0.05 eV (4% of their mean size) and at most 0.20 eV, in 9 cases.", "With three times the starts, on the same potential, 1 of 119 states and 1 of 15 tops were new or over 0.05 eV lower."], "sites": [{"site_under_the_outermost_atoms_Å": 0.0, "the_guest_lies": "in the site", "formation_energy_eV": {"rev-vdW-DF2": -0.45, "RPBE": 0.08, "BEEF-vdW": -0.26, "r²SCAN+rVV10": -0.33, "range": "0.53 eV, 189% of their mean size", "signs": "differ"}, "energy_over_that_at_5.5_Å_eV": {"rev-vdW-DF2": -2.8, "RPBE": -3.03, "BEEF-vdW": -3.08, "r²SCAN+rVV10": -3.13, "range": "0.33 eV, 11% of their mean size", "signs": "agree"}, "in_rev-vdW-DF2": {"move_off_the_site_Å": 0.31, "height_over_the_clean_face's_outermost_atoms_Å": 0.31, "nearest_neighbours_Å": {"Ti": [2.91, 2.92, 2.93, 2.94], "Al": [2.94, 2.94, 3.18]}, "bader_charge_e": -0.75, "largest_move_of_a_film_atom_Å": 0.14, "it_and_its_neighbours_Å": "Br 0.00 0.00 0.31; Ti -2.34 0.66 -1.30; Ti 2.35 -0.66 -1.30; Ti -1.46 -1.98 -1.29; Al -0.94 2.75 -0.07; Al 0.95 -2.75 -0.06; Ti 1.47 1.98 -1.29; Al 0.00 0.00 -2.88"}}, {"site_under_the_outermost_atoms_Å": 2.7, "the_guest_lies": "in the site", "formation_energy_eV": {"rev-vdW-DF2": 2.34, "RPBE": 3.05, "BEEF-vdW": 2.79, "r²SCAN+rVV10": 2.89, "range": "0.71 eV, 26% of their mean size", "signs": "agree"}, "energy_over_that_at_5.5_Å_eV": {"rev-vdW-DF2": -0.01, "RPBE": -0.06, "BEEF-vdW": -0.03, "r²SCAN+rVV10": 0.09, "range": "0.15 eV, of values near zero", "signs": "differ"}, "in_rev-vdW-DF2": {"move_off_the_site_Å": 0.37, "height_over_the_clean_face's_outermost_atoms_Å": -2.75, "nearest_neighbours_Å": {"Ti": [2.66, 2.66, 2.71, 2.71, 3.14, 3.17, 3.24], "Al": [2.87, 2.92, 2.93, 2.93]}, "bader_charge_e": -0.98, "largest_move_of_a_film_atom_Å": 0.14, "it_and_its_neighbours_Å": "Br 0.00 0.00 -2.75; Ti 1.16 1.93 -4.17; Ti 2.11 -0.78 -4.17; Ti 2.12 -0.78 -1.26; Ti 1.15 1.94 -1.25; Al -0.38 -0.11 0.09; Al 0.58 -2.86 -2.72; Al -0.36 -0.11 -5.66; Al -1.32 2.62 -2.72; Ti -1.85 -2.13 -4.14; Ti -2.79 0.56 -4.15; Ti -1.89 -2.15 -1.23"}}, {"site_under_the_outermost_atoms_Å": 5.5, "the_guest_lies": "in the site", "formation_energy_eV": {"rev-vdW-DF2": 2.35, "RPBE": 3.11, "BEEF-vdW": 2.82, "r²SCAN+rVV10": 2.8, "range": "0.76 eV, 27% of their mean size", "signs": "agree"}, "in_rev-vdW-DF2": {"move_off_the_site_Å": 0.27, "height_over_the_clean_face's_outermost_atoms_Å": -5.45, "nearest_neighbours_Å": {"Ti": [2.69, 2.69, 2.75, 2.75, 3.01, 3.03, 3.1, 3.11], "Al": [2.91, 2.92, 2.92, 2.93]}, "bader_charge_e": -1.0, "largest_move_of_a_film_atom_Å": 0.2, "it_and_its_neighbours_Å": "Br 0.00 0.00 -5.45; Ti 2.20 -0.75 -4.10; Ti 1.26 1.95 -4.10; Ti 1.25 1.95 -6.93; Ti 2.19 -0.75 -6.93; Al -0.24 -0.08 -8.35; Al 0.71 -2.83 -5.53; Al -0.23 -0.08 -2.54; Al -1.20 2.67 -5.53; Ti -1.72 -2.08 -4.12; Ti -2.65 0.59 -4.12; Ti -1.73 -2.10 -6.94; Ti -2.67 0.59 -6.93"}}], "run_times": ["rev-vdW-DF2 single points on a crystal at several volumes in VASP, 2 runs (1 to 2 atoms): 267 to 364 s each on 16 vCPUs (AMD EPYC, Intel Xeon).", "RPBE single points on a crystal at several volumes in VASP, 2 runs (1 to 2 atoms): 19 to 44 s each on 16 vCPUs (AMD EPYC).", "BEEF-vdW single points on a crystal at several volumes in VASP, 2 runs (1 to 2 atoms): 256 to 347 s each on 16 vCPUs (AMD EPYC, Intel Xeon).", "r²SCAN+rVV10 single points on a crystal at several volumes in VASP, 2 runs (1 to 2 atoms): 100 to 143 s each on 16 vCPUs (AMD EPYC).", "a search with the learned potential PET-MAD, 4 runs (54 atoms): 41 to 98 s each on 16 vCPUs (AMD EPYC, Intel Xeon).", "rev-vdW-DF2 relaxation of a slab in VASP, with the learned potential PET-MAD choosing the steps, 6 runs (54 atoms): 562 to 1,015 s each on 16 vCPUs (AMD EPYC, Intel Xeon).", "rev-vdW-DF2 single point on a slab in VASP, with Bader's charges by critic2, 4 runs (54 atoms): 397 to 912 s each on 16 vCPUs (AMD EPYC, Intel Xeon).", "RPBE, BEEF-vdW and r²SCAN+rVV10 single points on a slab in VASP, 4 runs (54 atoms): 2,292 to 3,683 s each on 16 vCPUs (AMD EPYC, Intel Xeon).", "rev-vdW-DF2 test for spin in VASP, 4 runs (54 atoms): 1,268 to 1,616 s each on 16 vCPUs (AMD EPYC, Intel Xeon).", "rev-vdW-DF2 relaxation of a molecule, and its single points in four functionals, in VASP, 2 runs (2 atoms): 132 to 145 s each on 16 vCPUs (AMD EPYC)."]}